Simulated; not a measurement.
{"formula": "CaGe2", "space_group": "R-3m", "property": "plasma frequency and Fermi velocity", "method": {"name": "r²SCAN", "program": "The DFT code and BoltzTraP2 26.3.1", "known_error": "In our tests on 28 metals, its plasma frequencies missed the measured ones by 13% in the median and were mostly too high, most of all in the magnets Fe and FeSn, at 1.7 and 2.6 times the measured."}, "notes": ["BoltzTraP2 interpolated the bands from 396 irreducible k-points. The sums over the Fermi surface are at 300 K, without spin–orbit coupling. The plasma frequency is Drude's, unscreened. All electrons are taken to have one mean free path λ, which isn't calculated. Correlations that make electrons heavier are left out."], "structure": {"cell": {"a": 3.974, "c": 15.719}, "sites": [["Ca", "3a", 0, 0, 0], ["Ge", "6c", 0, 0, 0.2015]], "relaxed_in": "r²SCAN", "starting_structure": "a calculated one from the Materials Project"}, "values": {"plasma_frequency_eV": 1.87, "rms_fermi_velocity_1e5_m_per_s": 4.57, "resistivity_times_mean_free_path_1e-16_ohm_m2": 74.3, "lowest_plasma_frequency_eV": 1.62, "highest_plasma_frequency_eV": 2.3, "resistivity_times_mean_free_path_along_best_axis_1e-16_ohm_m2": 58.6, "resistivity_times_mean_free_path_along_worst_axis_1e-16_ohm_m2": 85.8}, "ground_state": {"method": "r²SCAN", "program": "dft", "energy_above_hull_meV_per_atom": 0, "magnetic_order": "none"}, "notes_on_the_results": {"notes": ["The plasma frequency is 1.62 eV in the ab plane and 2.30 along c, with a root mean square of 1.87.", "The resistivity times λ is 85.8 × 10⁻¹⁶ Ω m² in the ab plane and 58.6 along c, with a harmonic mean of 74.3."]}, "run_times": {"this_property": ["r²SCAN single point with band energies, 3 runs (3 atoms, 700 k-points): from 5 s (bands at 132 k-points) to 9 s (bands at 320 k-points) on 4 vCPUs, summing to 19 s.", "BoltzTraP2, band interpolation and Boltzmann transport, 2 runs (3 atoms, 2 bands): 4 s (396 irreducible k-points) and 5 s (132 irreducible k-points) on 4 vCPUs (AMD EPYC).", "Together these used 1.9 vCPU-minutes."]}}